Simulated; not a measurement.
{"formula": "Ti3ZnC", "space_group": "Cmcm", "property": "orbital make-up of the electronic states", "method": {"name": "r²SCAN, with Löwdin's projections of the states", "program": "our DFT code", "known_error": "In our tests on 61 crystals, our DFT code and VASP agreed within 0.05 eV on a centre and 1 point on a share nine times in ten, but another choice of orbitals often changes a share by 10 to 60% of itself, and typically moves a centre by 0.1 eV, or by 0.3 for an early metal's d and 0.7 for a metal's p."}, "notes": ["Our DFT code projects the states on free atoms' orbitals, made orthogonal by Löwdin's method, and our own script averages over energy, so counts and shares are approximate.", "A shell's centre is the mean energy of the middle 80% of its filled states, over all its element's atoms, and its marks are the means around their 10% and 90% points. Its count includes its share of the bonds, so a formally empty shell has one too.", "In our tests against measurement (in arXiv:1505.05245 and arXiv:2007.11150), r²SCAN put the d states of Zn and Cd 1.6 to 3.2 eV too high.", "Energies are from the Fermi level, and states are counted down to −17 eV. A shell may have gaps between its marks, so its centre is a mean and needn't be a level. Weight in a distant band can pull a mark far out, and the centre too.", "Densities of states are of both spins, and are converged to about 5%, except beside narrow peaks and in dips. Those at the Fermi level are averaged over about 0.1 eV, so beside a steep edge they take in its tail.", "The rest of the states lies in shells that aren't named, such as most elements' outer s, or in no orbital, as between the atoms. Most metals' empty p shells aren't projected on, so their neighbours' counts and shares take in part of that weight."], "caution": "The crystal's structure or ground state is in some doubt; see the notes after the results.", "structure": {"cell": {"a": 3.106, "b": 10.739, "c": 8.409}, "sites": [["Ti", "4c", 0, 0.0395, 0.25], ["Ti", "8f", 0, 0.3727, 0.042], ["Zn", "4c", 0, 0.7474, 0.25], ["C", "4a", 0, 0, 0]], "relaxed_in": "r²SCAN", "starting_structure": "a guess, made by putting other elements into another crystal's structure, and relaxing or resizing it with learned potentials"}, "values": {"filled_shells": {"Ti 3d": {"electrons_per_atom": 2.9, "centre_eV": -1.7, "lower_mark_eV": -5.1, "upper_mark_eV": -0.3}, "Zn 3d": {"electrons_per_atom": 9.9, "centre_eV": -7.08, "lower_mark_eV": -7.2, "upper_mark_eV": -7.0}, "C 2p": {"electrons_per_atom": 3.4, "centre_eV": -3.43, "lower_mark_eV": -4.7, "upper_mark_eV": -2.1}}, "states_at_the_fermi_level_per_eV_per_atom": 0.59, "mean_states_per_eV_per_atom_in_ranges_from_the_fermi_level": {"−1.5 to 0 eV": 0.89, "−0.3 to 0 eV": 0.72, "0 to 0.3 eV": 0.67, "0 to 1.5 eV": 0.68}, "shares_at_the_fermi_level_percent": {"Ti 3d": 88, "C 2p": 1, "Zn 3d": 1, "the rest": 10}, "states_at_the_fermi_level_per_eV_per_atom_of_its_element": {"Ti 3d": 0.86, "Zn 3d": 0.025, "C 2p": 0.038}}, "ground_state": {"method": "r²SCAN", "program": "our DFT code", "energy_above_hull_meV_per_atom": 0, "magnetic_order": "none"}, "notes_on_the_results": {"notes": ["Within 1.5 eV of the Fermi level the density of states, per eV and atom and averaged over about 0.1 eV, is highest (1.22) at −0.90 eV. It stays above half of that from −1.48 to −0.43 eV. Within 1.5 eV of the Fermi level it is lowest (0.57) at −0.40 eV.", "The remaining notes are on the crystal's structure and ground state.", "Learned potentials relaxed some other structures of this formula and put them higher, and DFT didn't calculate them, so one may still be lower."]}, "run_times": {"this_property": ["Our DFT code, r²SCAN single point with density of states (10 atoms, 720 k-points, 3,872-point k-mesh for the density of states): 35 s on 16 vCPUs (Intel Xeon)."]}}